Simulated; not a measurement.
{"formula": "Y3Ag4Ge2Si2", "space_group": "Immm", "property": "orbital make-up of the electronic states", "method": {"name": "r²SCAN, with Löwdin's projections of the states", "program": "our DFT code", "known_error": "In our tests on 61 crystals, our DFT code and VASP agreed within 0.05 eV on a centre and 1 point on a share nine times in ten, but another choice of orbitals often changes a share by 10 to 60% of itself, and typically moves a centre by 0.1 eV, or by 0.3 for an early metal's d and 0.7 for a metal's p."}, "notes": ["Our DFT code projects the states on free atoms' orbitals, made orthogonal by Löwdin's method, and our own script averages over energy, so counts and shares are approximate.", "A shell's centre is the mean energy of the middle 80% of its filled states, over all its element's atoms, and its marks are the means around their 10% and 90% points. Its count includes its share of the bonds, so a formally empty shell has one too.", "Energies are from the Fermi level, and states are counted down to −12 eV, or −17 for Y 4d, Ge 4s, Ge 4p and Si 3p. A shell may have gaps between its marks, so its centre is a mean and needn't be a level. Weight in a distant band can pull a mark far out, and the centre too.", "Densities of states are of both spins, and are converged to about 5%, except beside narrow peaks and in dips. Those at the Fermi level are averaged over about 0.1 eV, so beside a steep edge they take in its tail.", "The rest of the states lies in shells that aren't named, such as most elements' outer s, or in no orbital, as between the atoms. Most metals' empty p shells aren't projected on, so their neighbours' counts and shares take in part of that weight.", "The d shell of Y is wide enough to take in part of the neighbours' states, so its weight in the filled states and at the Fermi level can be too high."], "structure": {"cell": {"a": 4.274, "b": 7.036, "c": 14.333}, "sites": [["Y", "2a", 0, 0, 0], ["Y", "4j", 0.5, 0, 0.3738], ["Ag", "8l", 0, 0.3029, 0.3263], ["Ge", "4h", 0, 0.1845, 0.5], ["Si", "4i", 0, 0, 0.2162]], "relaxed_in": "r²SCAN", "starting_structure": "a calculated one from the Open Quantum Materials Database"}, "values": {"filled_shells": {"Y 4d": {"electrons_per_atom": 2.1, "centre_eV": -2.59, "lower_mark_eV": -7.6, "upper_mark_eV": -0.5}, "Ag 4d": {"electrons_per_atom": 9.7, "centre_eV": -5.59, "lower_mark_eV": -6.5, "upper_mark_eV": -4.2}, "Ge 4s": {"electrons_per_atom": 1.4, "centre_eV": -8.94, "lower_mark_eV": -10.5, "upper_mark_eV": -4.8}, "Ge 4p": {"electrons_per_atom": 3.2, "centre_eV": -2.79, "lower_mark_eV": -6.1, "upper_mark_eV": -1.0}, "Si 3p": {"electrons_per_atom": 3.4, "centre_eV": -3.02, "lower_mark_eV": -6.5, "upper_mark_eV": -0.7}}, "states_at_the_fermi_level_per_eV_per_atom": 0.2, "mean_states_per_eV_per_atom_in_ranges_from_the_fermi_level": {"−1.5 to 0 eV": 0.44, "−0.3 to 0 eV": 0.24, "0 to 0.3 eV": 0.19, "0 to 1.5 eV": 0.29}, "shares_at_the_fermi_level_percent": {"Y 4d": 48, "Si 3p": 24, "Ag 4d": 10, "Ge 4p": 9, "Ge 4s": 1, "the rest": 8}, "states_at_the_fermi_level_per_eV_per_atom_of_its_element": {"Y 4d": 0.35, "Ag 4d": 0.054, "Ge 4s": 0.007, "Ge 4p": 0.096, "Si 3p": 0.26}}, "ground_state": {"method": "r²SCAN", "program": "our DFT code", "energy_above_hull_meV_per_atom": 23, "magnetic_order": "none"}, "notes_on_the_results": {"notes": ["Within 1.5 eV of the Fermi level the density of states, per eV and atom and averaged over about 0.1 eV, is highest (0.69) at −1.35 eV. Within 1.5 eV of the Fermi level it is lowest (0.16) at +0.55 eV."]}, "run_times": {"this_property": ["Our DFT code, r²SCAN single point with density of states (11 atoms, 9×9×9 k-mesh, 16×16×16 k-mesh for the density of states): 62 s on 16 vCPUs (AMD EPYC)."]}}